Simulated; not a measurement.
{"formula": "BaEuAl4O8", "space_group": "P-31m", "property": "magnetic ground state among collinear orders", "method": {"name": "r²SCAN", "program": "dft", "known_error": "On compounds whose moments are Eu's in our tests, it told rightly whether a magnet has a net moment or is an antiferromagnet in 40 of 65, gave a net moment to 25 of the 51 antiferromagnets, and gave moments to all 6 that have no magnetic order. Its competing phases and elements may have used any of our builds. Put on one zero, their energies agreed within 0.13 meV per atom in nine of ten, but about one magnetic run in fifty ended in another state."}, "notes": ["The moments are spins alone, and a site's is that within a sphere whose radius is about 0.4 of its atom's shortest bond.", "r²SCAN can make the volume of a compound of divalent Eu 5% too small.", "r²SCAN puts europium's filled 4f states too high, so the real gap may be much wider than r²SCAN's."], "caution": "Some of these results are doubtful; see the notes after them.", "values": {"magnetic_order": "ferromagnetic", "kind_of_order_is_decided_in_this_method": false, "net_moment_μB_per_formula_unit": 7.0, "magnetisation_T": 0.43, "site_moments_μB": {"Eu": 6.78}, "list_of_orders": [{"order": "spins opposed in none of the Eu–Eu pairs at 5.27 Å and all at 7.88 Å", "energy_meV_per_magnetic_atom": 0.0}, {"order": "parallel spins", "energy_meV_per_magnetic_atom": 0}, {"order": "spins opposed in 2/3 of the Eu–Eu pairs at 5.27 Å and all at 7.88 Å", "energy_meV_per_magnetic_atom": 0.1}, {"order": "spins opposed in 2/3 of the Eu–Eu pairs at 5.27 Å and none at 7.88 Å", "energy_meV_per_magnetic_atom": 0.1}]}, "structure": {"cell": {"a": 5.274, "c": 7.881}, "sites": [["Ba", "1a", 0, 0, 0], ["Eu", "1b", 0, 0, 0.5], ["Al", "4h", "1/3", "2/3", 0.2218], ["O", "2c", "1/3", "2/3", 0], ["O", "6k", 0.3631, 0, 0.2877]], "relaxed_in": "r²SCAN", "starting_structure": "a calculated one, made by putting other elements into a structure from the Materials Project or the Crystallography Open Database and relaxing it with the learned potential PET-OMat"}, "ground_state": {"method": "r²SCAN", "program": "dft", "energy_above_hull_meV_per_atom": 17}, "notes_on_the_results": {"notes": ["By their coarse meshes of k-points, the list's energies can be several meV off.", "The lowest orders that were compared lie within 1 meV per magnetic atom of each other, so in this method the crystal would order only below about 10 K, if at all, unless other pairs of spins couple more strongly.", "The crystal lies 17 meV per atom above another structure of this formula, one built by analogy with a form of BaSrAl₄O₈, in space group Imm2.", "The magnetic order is undecided, since the lowest states are too close to rank with confidence. One of them has opposed spins and no net moment, and the values are for another.", "This is the lowest state found from four collinear starts. The list's distances and energies, per Eu, are from rougher runs with fewer k-points, on the structure relaxed from parallel spins. With the full k-points, and relaxed only where that promised a gain, the best other state lies within 0.1 meV per Eu of it. The gap depends on the order: in r²SCAN and on the same k-points, another state, with opposed spins and no net moment, has a gap that is 0.06 eV wider."]}}